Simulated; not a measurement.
{"formula": "Na2LiNp3Se6", "space_group": "C2/m", "property": "refractive index and optical absorption", "method": {"name": "r²SCAN+rVV10 by independent particles, moved to HSE06's gap, without excitons, local fields, phonons or spin–orbit coupling", "program": "dft", "known_error": "In our test on PbTe, whose gap spin–orbit coupling nearly closes, this method falsely made it a solar cell of 28% efficiency."}, "notes": ["Spin–orbit coupling, which is left out, splits a partly filled f shell, and may change the gap and this spectrum markedly.", "The onsets share the error of HSE06's gap. We have no test on such magnets, and in our tests on four magnetic dioxides of actinides HSE06 missed the measured gap by 0.3 eV on average.", "Coordinates of k are in the reciprocal axes of the conventional cell.", "The remaining notes are on the crystal's structure and ground state.", "A partly filled 5f shell has several states in r²SCAN, and a calculation can end in one that is up to 0.1 eV per atom above the lowest, with another gap and another ranking of the magnetic orders.", "The ground state's moments on neptunium are the spins alone, without the orbital moments that spin–orbit coupling brings. The real moments on neptunium, and their order, may be quite different, or they may vanish.", "r²SCAN puts the filled 5f levels of neptunium too high and the empty ones too low, so the real gap may be much wider than r²SCAN's.", "The ground state's two gaps alone don't show whether spin–orbit coupling has inverted the bands.", "With spin–orbit coupling a gap in r²SCAN+rVV10 is usually too narrow, unless the bands are inverted, so it needn't be nearer the real one than the gap without.", "r²SCAN+rVV10 can choose the wrong magnetic order, or give one to a crystal that really has none."], "caution": "Some of these results are doubtful; see the notes after them.", "structure": {"cell": {"a": 7.301, "b": 12.642, "c": 7.153, "beta": 109.9}, "sites": [["Na", "4g", 0, 0.3339, 0], ["Li", "2a", 0, 0, 0], ["Np", "2d", 0, 0.5, 0.5], ["Np", "4h", 0, 0.168, 0.5], ["Se", "4i", 0.2438, 0, 0.7442], ["Se", "8j", 0.2509, 0.3355, 0.7459]], "relaxed_in": "r²SCAN+rVV10", "starting_structure": "a calculated one from the Alexandria database"}, "values": {"refractive_index_at_long_wavelengths": 2.62, "electronic_permittivity": 6.89, "refractive_index_at_589_nm": 3.09, "refractive_index_at_589_nm_by_polarisation": {"nearly perpendicular to the ab plane": 2.51, "at 44° from a": 3.38, "at 45° from b": 3.36}, "birefringence_at_long_wavelengths": 0.453, "birefringence_at_589_nm": 0.87, "abbe_number": null, "onset_of_direct_absorption_at_1_per_μm_eV": 1.61, "onset_above_band_gap_eV": 0.33, "onset_of_direct_absorption_at_10_per_μm_eV": 1.86, "direct_absorption_at_589_nm_per_μm": 18, "efficiency_of_an_ideal_solar_cell_0.5_μm_thick_by_direct_absorption_percent": 22.5}, "ground_state": {"method": "r²SCAN+rVV10", "program": "dft", "energy_above_hull_meV_per_atom": 2, "magnetic_order": "ferromagnetic", "kind_of_order_is_decided_in_this_method": false}, "notes_on_the_results": {"notes": ["Spin–orbit coupling takes much of r²SCAN+rVV10's gap, so this spectrum, which lacks it, may be far from the real one.", "Every transition is moved up by 0.86 eV, which makes the least direct gap 1.60 eV, as in HSE06. The band gap in HSE06 is 1.28 eV, and without phonons nothing is absorbed between the two.", "The transition across r²SCAN+rVV10's least direct gap, at the zone-boundary point k = (0.5, 0.5, −0.5), is weak: its Kane energy 2|p|²/m is 0.99 eV, as a mean over polarisations. The first transition at that point whose mean Kane energy is 1 eV or more lies 2.35 eV higher.", "Some polarisation reaches 1 per μm at 1.60 eV, and at 1.81 eV all of them do, a spread of 0.22 eV. The first polarisation lies at 29° from a and the last nearly perpendicular to the ab plane, 89° apart.", "Up to 9 eV, the mean ε₂, smoothed by 0.1 eV, has peaks of 5.5 at 2.2 eV, 6.4 at 4.7 eV, 6.5 at 5.5 eV and 9.5 at 8.0 eV.", "Light of 589 nm lies above the direct gap, so the index there is the real part of a complex one, which we haven't tested and which can change fast with the wavelength. The mean index doesn't rise from 656 nm to 486, where it is 3.16 and 2.44, so it has no Abbe number.", "Sunlight (AM1.5G) offers 36.3 mA/cm² above the band gap of 1.28 eV, of which a film 500 nm thick on a mirror, with no reflection at its front, absorbs 25.1 by direct transitions. With only the radiative loss of a perfect absorber with that gap, a film's efficiency would be 22.5%. With so indirect a gap a real film also absorbs with a phonon's help, as silicon does, and could be far more efficient. That is as uncertain as the absorption near the edge.", "The shift exceeds the gap that it corrects, so the strength of the absorption near the edge is uncertain. Where that absorption is strong, the index is uncertain too, even at long wavelengths. In a magnet one shift for all transitions is crude, and those within an ion's own shell, which colour many such crystals, are missing. Its magnetic order, with its orbitals, has less symmetry than the given structure, and so adds to any difference between polarisations. Domains, or warmth, would average that part out. With Np, spin–orbit coupling could lower the edge by anything from almost nothing to about 1.2 eV, and no value from this spectrum is corrected for that. If p, d or f levels of Np form a band edge, spin–orbit coupling mixes them, which can brighten a weak or forbidden transition, though not one that parity forbids, and can shrink the spread between polarisations. r²SCAN+rVV10 misplaces the f levels of Np, so the transitions from or to them are unreliable.", "The remaining notes are on the crystal's structure and ground state.", "The magnetic order is undecided, since an order that lay near or below parallel spins in rougher runs has no final run on this structure.", "The gap depends on the magnetic order: on the k-points of the final runs in r²SCAN+rVV10, an order with opposed spins at +10.3 meV per Np has a gap about 0.4 eV wider than the given order's."]}, "run_times": {"this_property": ["HSE06 single point with band energies, with its SCF unconverged, 2 runs (12 atoms, 3×3×3 k-mesh, bands at 9 k-points, spin-polarised): 2.2 to 3.3 min each on 16 vCPUs (Intel Xeon).", "PBEsol+U single point, 2 runs (12 atoms, 8 k-points, spin-polarised): 8 s to 3.9 min each on 4 vCPUs (AMD EPYC).", "PBEsol+U search for the lowest filling of the orbitals (12 atoms, 8 k-points, spin-polarised, light settings): 4.7 min on 4 vCPUs (AMD EPYC).", "HSE06 single point with band energies (12 atoms, 3×3×3 k-mesh, bands at 9 k-points, spin-polarised): 14 min on 16 vCPUs (AMD EPYC).", "r²SCAN+rVV10 single point with independent-particle optics, with its SCF unconverged, 2 runs (12 atoms, 150 k-points, 93 empty bands, spin-polarised): 6.5 to 7.2 min each on 16 vCPUs.", "r²SCAN+rVV10 single point with independent-particle optics, 2 runs (12 atoms, 150 k-points, spin-polarised): 7.7 min (1 k-point for the optics, 55 empty bands) and 34 min (93 empty bands, k·p interpolation between the k-points) on 32 vCPUs.", "Together these used 32 vCPU-hours."]}}